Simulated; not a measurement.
{"formula": "Ce3Al", "space_group": "P6_3/mmc", "property": "relaxed structure and ground state", "method": {"name": "vdW-DF2", "program": "VASP 6.6.1", "in_general": "The crystal is relaxed with density functional theory in VASP, a plane-wave PAW code, using vdW-DF2, a nonlocal van der Waals functional, with spin. DFT starts from a learned potential's guess (PET-MAD or PET-OMat) where that lies near the starting structure, and from the starting structure too where the guess goes far. A few collinear magnetic orders are tried wherever a moment survives, and the relaxation keeps the starting symmetry unless such an order lowers it. All this is at 0 K, for perfectly ordered crystals, without zero-point energy, spin–orbit coupling or a Hubbard U. VASP gives the energies, forces and stresses, and our own optimiser moves the atoms and the cell, with the stress corrected for the finite cutoff.", "caveats": ["A partly filled f shell can have several states, which VASP didn't search, so this one may not be the lowest. We haven't tested this functional against measurements on such crystals."]}, "notes": ["Ce's 4f electrons are in the valence. Functionals often place such levels poorly, and we haven't tested vdW-DF2 on them.", "A partly filled f shell can have several states, which VASP didn't search, so this one may not be the lowest. We haven't tested this functional against measurements on such crystals."], "structure": {"cell": {"a": 7.026, "c": 5.554}, "sites": [["Ce", "6h", 0.8228, 0.6456, 0.25], ["Al", "2c", "1/3", "2/3", 0.25]], "relaxed_in": "vdW-DF2", "starting_structure": "a measured one from the Crystallography Open Database", "before_relaxation": {"space_group": "P6_3/mmc", "cell": {"a": 7.043, "c": 5.451}, "sites": [["Ce", "6h", 0.8238, 0.6476, 0.25], ["Al", "2c", "1/3", "2/3", 0.25]]}}, "values": {"volume_Å3_per_atom": 29.68, "density_g_per_cm3": 6.26, "formation_energy_eV_per_atom": -0.212, "band_gap_eV": 0.0, "magnetic_order": "ferromagnetic", "net_spin_moment_μB_per_formula_unit": 3.37, "largest_atomic_spin_moment_μB": 0.98}, "measured": ["Measured at an unlisted temperature: a = 7.043 Å and c = 5.451 Å (Havinga, Journal of the Less-Common Metals 41, 241, 1975; COD 1540060). The relaxed volume is 1.4% larger. In the measured cell, the relaxed fractional coordinates put every atom within 0.02 Å of its measured place."], "notes_on_the_results": {"notes": ["Relaxed Ce₃Al: space group P6_3/mmc, 8 atoms in the primitive cell, 29.68 Å³ per atom, 6.26 g/cm³", "Neighbours: Ce has 8 Ce (2 at 3.29, 4 at 3.52 and 2 at 3.73 Å) and 4 Al (2 at 3.37 and 2 at 3.52 Å) [anticuboctahedron]. Al has 12 Ce (6 at 3.37 and 6 at 3.52 Å) [anticuboctahedron].", "Formation energy: −0.212 eV per atom, from fcc Ce (space group Fm-3m) and fcc Al (space group Fm-3m).", "Magnetism: ferromagnetic, with a net moment of 3.37 μB per formula unit (μ₀M = 0.330 T). The moments within atomic spheres, whose radii are about 0.4 of each atom's shortest bond and so grow with it, are Ce 0.98, Al −0.04 μB.", "This is the lowest state found from ten collinear starts. On the structure relaxed from parallel spins, rougher runs with fewer k-points give the states these energies in meV per Ce, by the share of Ce–Ce pairs that are opposed: parallel, 0; none at 3.29 Å and half at 3.52 Å, +9.0; 2/3 at 3.29 Å and none at 3.52 Å, +12.0; none at 3.29 Å and 1/3 at 3.52 Å, +16.6. With each relaxed and with the full k-points, the best other state lies 7.3 meV per Ce higher. The list leaves out further states, from +22 up.", "Band gap (vdW-DF2): none, so it is a metal. The density of states at the Fermi level, averaged over about 0.1 eV, is 3.19 per eV per atom. Its spin polarisation is 53%, in favour of the majority spin."]}, "run_times": {"this_calculation": ["VASP, vdW-DF2 single point, 9 runs (8 atoms): from 61 s (150 k-points, light settings) to 3.8 min (252 k-points, spin-polarised) on 16 vCPUs, summing to 21 min.", "VASP, vdW-DF2 single point, 6 runs (16 atoms, spin-polarised): from 3.0 min (75 k-points, light settings) to 9.2 min (108 k-points, light settings) on 32 vCPUs, summing to 38 min.", "The learned potential PET-OMat, finite-difference Hessian to precondition DFT's relaxation, 2 runs: 9 s (8 atoms) and 11 s (16 atoms) on 4 vCPUs (AMD EPYC).", "VASP, vdW-DF2 relaxation (8 atoms, 150 k-points, spin-polarised, 5 steps): 12 min on 16 vCPUs (AMD EPYC).", "VASP, vdW-DF2 relaxation (16 atoms, 75 k-points, spin-polarised, 4 steps): 17 min on 32 vCPUs (Intel Xeon).", "VASP, vdW-DF2 single point with band energies (8 atoms, 288 k-points, bands at 68 k-points, spin-polarised): 6.0 min on 16 vCPUs (AMD EPYC).", "Together these used 40 vCPU-hours."]}}